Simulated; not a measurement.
{"formula": "PtSe2", "space_group": "P-3m1", "property": "Bader charges", "method": {"name": "r²SCAN+rVV10, with Bader's analysis of the density", "program": "our DFT code", "known_error": "In our tests on over 100 crystals, our DFT code's and VASP's mean charges of an element differed by 0.01 e in the median, and by about 0.3 e at most, in perchlorates, where our DFT code's match a calculation with all the electrons."}, "notes": ["A Bader charge is not an oxidation state: in a salt it's usually smaller, and in an alloy it also counts how the atoms share the space.", "Our own script averages the atoms' charges, and gives any maximum of the density on a bond between two like atoms of a non-metal or metalloid to those atoms.", "Electrons between the atoms, as in an electride, count as an atom's unless the density has a maximum there.", "The values leave out spin–orbit coupling."], "structure": {"cell": {"a": 3.729, "c": 5.271}, "sites": [["Pt", "1a", 0, 0, 0], ["Se", "2d", "1/3", "2/3", 0.2464]], "relaxed_in": "r²SCAN+rVV10", "starting_structure": "a measured one from the Crystallography Open Database"}, "values": {"mean_charges_e": {"Pt": 0.16, "Se": -0.08}, "mean_basin_volumes_Å3": {"Pt": 17.9, "Se": 22.8}}, "ground_state": {"method": "r²SCAN+rVV10", "program": "our DFT code", "energy_above_hull_meV_per_atom": 0, "magnetic_order": "none"}, "run_times": {"this_property": ["Our DFT code, r²SCAN+rVV10 single point with Bader charges (3 atoms, 3,888 k-points): 19 s on 4 vCPUs (AMD EPYC)."]}}